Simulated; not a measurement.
{"material": "amorphous Tm₀.₆Ta₀.₄O₁.₉ on GaN", "family": "amorphous insulators on GaN and silicon carbide", "design": {"channel": "GaN", "host": "Tm", "guest": "Ta", "share": 0.4, "nitrogen": 0}, "what": "one periodic stack of amorphous Tm₀.₆Ta₀.₄O₁.₉ and GaN(0001), with two interfaces", "formula": "Ga120Ta14Tm22H18N120O77", "method": "Quenched from the melt with the learned potential PET-MAD, and partly relaxed in r²SCAN (our DFT code) with the channel's inner planes held. The barriers use this stack's line-up, HSE06 edges for the channel, and dielectric-dependent PBE0 edges for the vibrating glass. The channel is two mirrored halves, whose backs are capped with hydrogen and face each other across a gap.", "check_against_measurements": {"summary": "Barriers for holes were compared with 18 photoemission values from three groups, mostly of simple oxides on GaN. A change of insulator within one group's values was 0.63 eV off, against 1.03 eV for predicting no change, but among the metal oxides alone it was hardly better than predicting no change. Barriers for electrons failed the same check (1.6 eV off, no better than no change), and oxynitrides, the interface's own dipole and the other properties are unchecked.", "properties": {"barrier for holes": {"bar": "missed, with an error in a change of 0.63 eV, where 0.5 was allowed and predicting no change gives 1.03", "least_change_taken_as_resolved": "0.65 eV"}}, "failed": {"barrier for electrons": "an error in a change of 1.63 eV, against a bar of 0.50 and 1.60 for predicting no change"}}, "known_limit": "Against 12 measured cases on GaN and SiC, ten of this method's conduction edges were within about 0.8 eV, as often high as low. MgO's was about 3 eV too low, and that of an oxide of Al and Ti 1.5 eV too high. So a change in the barrier for electrons between insulators was no better than predicting none. Where our DFT code holds a lanthanide's 4f shell in the core, it uses pslibrary's PAW files with an added f projector. That projector was set by agreement with VASP, so a repeat in VASP isn't wholly independent.", "caveats": ["The learned potential treated Tm as Lu. DFT has Tm with its 4f shell in the core, so the edges leave out any 4f levels.", "By our own rule, a cell is partly crystallised if its cations' strongest Bragg peak is over half a perfect crystal's. Glassy ones have 0.15 to 0.4 of it, and some lie between.", "The hybrid's gaps of these glasses can miss those of real films by about 2 eV either way. Silica's is 9.9 eV against a measured 8.9 (Afanas'ev and Stesmans, 2000), and MgO's barriers on GaN are 2.3 eV for holes and 0.1 for electrons, against a measured 1.2 and 2.8 (Supardan and colleagues, 2019)."], "quench_ps": 13.8, "partly_crystallised": false, "strongest_bragg_peak_of_the_cations": 0.239, "barriers_ev": {"electrons": 1.867, "holes": 0.839}, "r2scan_gap_at_one_k_point_ev": 2.339, "largest_force_left_ev_angstrom": 0.062, "structure_from_learned_potential": {"lattice_angstrom": [[9.567, 5.524, 0.0], [-9.567, 5.524, 0.0], [0.0, 0.0, 44.656]], "sites_fractional": [["Ga", 0.9921, 0.4996, 0.626], ["Ga", 0.1709, 0.8476, 0.6266], ["Ga", 0.9957, 0.9995, 0.6285], ["Ga", 0.1594, 0.3326, 0.6303], ["Ga", 0.3312, 0.6672, 0.6269], ["Ga", 0.3286, 0.1768, 0.6265], ["Ga", 0.4963, 0.5013, 0.6281], ["Ga", 0.6642, 0.8355, 0.6284], ["Ga", 0.5021, 0.0017, 0.6274], ["Ga", 0.6637, 0.336, 0.6256], ["Ga", 0.8305, 0.6687, 0.6281], ["Ga", 0.8244, 0.1617, 0.6273], ["N", 0.1634, 0.6711, 0.6145], ["N", 0.3389, 0.0115, 0.6134], ["N", 0.1578, 0.1676, 0.6137], ["N", 0.3272, 0.4973, 0.6143], ["N", 0.4978, 0.834, 0.6133], ["N", 0.4977, 0.3383, 0.6126], ["N", 0.6627, 0.6684, 0.6139], ["N", 0.8298, 0.9995, 0.6135], ["N", 0.6643, 0.1694, 0.6128], ["N", 0.8298, 0.5037, 0.6125], ["N", 0.9982, 0.8344, 0.6136], ["N", 0.9935, 0.3315, 0.6144], ["Ga", 0.1664, 0.6675, 0.5702], ["Ga", 0.3347, 0.0019, 0.5698], ["Ga", 0.1649, 0.1667, 0.5701], ["Ga", 0.3324, 0.4988, 0.5704], ["Ga", 0.5003, 0.8335, 0.5698], ["Ga", 0.4996, 0.3341, 0.5695], ["Ga", 0.666, 0.6668, 0.5703], ["Ga", 0.833, 0.9997, 0.57], ["Ga", 0.6665, 0.1669, 0.5695], ["Ga", 0.833, 0.501, 0.5694], ["Ga", 0.9995, 0.8333, 0.57], ["Ga", 0.9996, 0.3326, 0.5704], ["N", 0.0, 0.5, 0.5558], ["N", 0.1667, 0.8333, 0.5558], ["N", 0.0, 0.0, 0.5558], ["N", 0.1667, 0.3333, 0.5558], ["N", 0.3333, 0.6667, 0.5558], ["N", 0.3333, 0.1667, 0.5558], ["N", 0.5, 0.5, 0.5558], ["N", 0.6667, 0.8333, 0.5558], ["N", 0.5, 0.0, 0.5558], ["N", 0.6667, 0.3333, 0.5558], ["N", 0.8333, 0.6667, 0.5558], ["N", 0.8333, 0.1667, 0.5558], ["Ga", 0.0, 0.5, 0.512], ["Ga", 0.1667, 0.8333, 0.512], ["Ga", 0.0, 0.0, 0.512], ["Ga", 0.1667, 0.3333, 0.512], ["Ga", 0.3333, 0.6667, 0.512], ["Ga", 0.3333, 0.1667, 0.512], ["Ga", 0.5, 0.5, 0.512], ["Ga", 0.6667, 0.8333, 0.512], ["Ga", 0.5, 0.0, 0.512], ["Ga", 0.6667, 0.3333, 0.512], ["Ga", 0.8333, 0.6667, 0.512], ["Ga", 0.8333, 0.1667, 0.512], ["N", 0.1667, 0.6667, 0.4976], ["N", 0.3333, 1.0, 0.4976], ["N", 0.1667, 0.1667, 0.4976], ["N", 0.3333, 0.5, 0.4976], ["N", 0.5, 0.8333, 0.4976], ["N", 0.5, 0.3333, 0.4976], ["N", 0.6667, 0.6667, 0.4976], ["N", 0.8333, 1.0, 0.4976], ["N", 0.6667, 0.1667, 0.4976], ["N", 0.8333, 0.5, 0.4976], ["N", 0.0, 0.8333, 0.4976], ["N", 1.0, 0.3333, 0.4976], ["Ga", 0.1667, 0.6667, 0.4538], ["Ga", 0.3333, 1.0, 0.4538], ["Ga", 0.1667, 0.1667, 0.4538], ["Ga", 0.3333, 0.5, 0.4538], ["Ga", 0.5, 0.8333, 0.4538], ["Ga", 0.5, 0.3333, 0.4538], ["Ga", 0.6667, 0.6667, 0.4538], ["Ga", 0.8333, 1.0, 0.4538], ["Ga", 0.6667, 0.1667, 0.4538], ["Ga", 0.8333, 0.5, 0.4538], ["Ga", 0.0, 0.8333, 0.4538], ["Ga", 1.0, 0.3333, 0.4538], ["N", 0.0, 0.5, 0.4395], ["N", 0.1667, 0.8333, 0.4395], ["N", 0.0, 0.0, 0.4395], ["N", 0.1667, 0.3333, 0.4395], ["N", 0.3333, 0.6667, 0.4395], ["N", 0.3333, 0.1667, 0.4395], ["N", 0.5, 0.5, 0.4395], ["N", 0.6667, 0.8333, 0.4395], ["N", 0.5, 0.0, 0.4395], ["N", 0.6667, 0.3333, 0.4395], ["N", 0.8333, 0.6667, 0.4395], ["N", 0.8333, 0.1667, 0.4395], ["Ga", 0.0, 0.5, 0.3957], ["Ga", 0.1667, 0.8333, 0.3957], ["Ga", 0.0, 0.0, 0.3957], ["Ga", 0.1667, 0.3333, 0.3957], ["Ga", 0.3333, 0.6667, 0.3957], ["Ga", 0.3333, 0.1667, 0.3957], ["Ga", 0.5, 0.5, 0.3957], ["Ga", 0.6667, 0.8333, 0.3957], ["Ga", 0.5, 0.0, 0.3957], ["Ga", 0.6667, 0.3333, 0.3957], ["Ga", 0.8333, 0.6667, 0.3957], ["Ga", 0.8333, 0.1667, 0.3957], ["N", 0.1667, 0.6667, 0.3813], ["N", 0.3333, 1.0, 0.3813], ["N", 0.1667, 0.1667, 0.3813], ["N", 0.3333, 0.5, 0.3813], ["N", 0.5, 0.8333, 0.3813], ["N", 0.5, 0.3333, 0.3813], ["N", 0.6667, 0.6667, 0.3813], ["N", 0.8333, 1.0, 0.3813], ["N", 0.6667, 0.1667, 0.3813], ["N", 0.8333, 0.5, 0.3813], ["N", 0.0, 0.8333, 0.3813], ["N", 1.0, 0.3333, 0.3813], ["H", 0.3333, 1.0, 0.3585], ["H", 0.1667, 0.1667, 0.3585], ["H", 0.3333, 0.5, 0.3585], ["H", 0.5, 0.8333, 0.3585], ["H", 0.6667, 0.6667, 0.3585], ["H", 0.6667, 0.1667, 0.3585], ["H", 0.8333, 0.5, 0.3585], ["H", 0.0, 0.8333, 0.3585], ["H", 1.0, 0.3333, 0.3585], ["Ga", 0.0029, 0.5055, 0.0019], ["Ga", 0.1687, 0.8382, 0.0012], ["Ga", 0.0022, 0.0085, 1.0], ["Ga", 0.1654, 0.3347, 0.0023], ["Ga", 0.3377, 0.6677, 0.0001], ["Ga", 0.3353, 0.1718, 0.0005], ["Ga", 0.5071, 0.508, 0.9985], ["Ga", 0.6689, 0.8406, 0.0006], ["Ga", 0.4985, 0.006, 0.9988], ["Ga", 0.6696, 0.341, 0.0003], ["Ga", 0.8367, 0.6748, 0.001], ["Ga", 0.834, 0.1711, 0.0039], ["N", 0.1704, 0.67, 0.0146], ["N", 0.3353, 0.0054, 0.0146], ["N", 0.1714, 0.1726, 0.0151], ["N", 0.3365, 0.5007, 0.0143], ["N", 0.4996, 0.8397, 0.0137], ["N", 0.5039, 0.3403, 0.014], ["N", 0.6701, 0.6737, 0.0145], ["N", 0.8347, 0.0052, 0.0156], ["N", 0.665, 0.172, 0.0143], ["N", 0.8353, 0.5055, 0.0141], ["N", 0.0018, 0.839, 0.0148], ["N", 0.0013, 0.3388, 0.0159], ["Ga", 0.1678, 0.6673, 0.0583], ["Ga", 0.334, 0.0008, 0.0582], ["Ga", 0.1674, 0.167, 0.0585], ["Ga", 0.3344, 0.5002, 0.058], ["Ga", 0.4999, 0.8344, 0.0578], ["Ga", 0.5004, 0.3346, 0.0579], ["Ga", 0.6668, 0.6673, 0.0581], ["Ga", 0.8337, 0.9998, 0.0587], ["Ga", 0.6655, 0.167, 0.0583], ["Ga", 0.8333, 0.5006, 0.0584], ["Ga", 0.0003, 0.8342, 0.0583], ["Ga", 0.0007, 0.3343, 0.0593], ["N", 0.0, 0.5, 0.0725], ["N", 0.1667, 0.8333, 0.0725], ["N", 0.0, 0.0, 0.0725], ["N", 0.1667, 0.3333, 0.0725], ["N", 0.3333, 0.6667, 0.0725], ["N", 0.3333, 0.1667, 0.0725], ["N", 0.5, 0.5, 0.0725], ["N", 0.6667, 0.8333, 0.0725], ["N", 0.5, 0.0, 0.0725], ["N", 0.6667, 0.3333, 0.0725], ["N", 0.8333, 0.6667, 0.0725], ["N", 0.8333, 0.1667, 0.0725], ["Ga", 0.0, 0.5, 0.1163], ["Ga", 0.1667, 0.8333, 0.1163], ["Ga", 0.0, 0.0, 0.1163], ["Ga", 0.1667, 0.3333, 0.1163], ["Ga", 0.3333, 0.6667, 0.1163], ["Ga", 0.3333, 0.1667, 0.1163], ["Ga", 0.5, 0.5, 0.1163], ["Ga", 0.6667, 0.8333, 0.1163], ["Ga", 0.5, 0.0, 0.1163], ["Ga", 0.6667, 0.3333, 0.1163], ["Ga", 0.8333, 0.6667, 0.1163], ["Ga", 0.8333, 0.1667, 0.1163], ["N", 0.1667, 0.6667, 0.1307], ["N", 0.3333, 1.0, 0.1307], ["N", 0.1667, 0.1667, 0.1307], ["N", 0.3333, 0.5, 0.1307], ["N", 0.5, 0.8333, 0.1307], ["N", 0.5, 0.3333, 0.1307], ["N", 0.6667, 0.6667, 0.1307], ["N", 0.8333, 1.0, 0.1307], ["N", 0.6667, 0.1667, 0.1307], ["N", 0.8333, 0.5, 0.1307], ["N", 0.0, 0.8333, 0.1307], ["N", 1.0, 0.3333, 0.1307], ["Ga", 0.1667, 0.6667, 0.1745], ["Ga", 0.3333, 1.0, 0.1745], ["Ga", 0.1667, 0.1667, 0.1745], ["Ga", 0.3333, 0.5, 0.1745], ["Ga", 0.5, 0.8333, 0.1745], ["Ga", 0.5, 0.3333, 0.1745], ["Ga", 0.6667, 0.6667, 0.1745], ["Ga", 0.8333, 1.0, 0.1745], ["Ga", 0.6667, 0.1667, 0.1745], ["Ga", 0.8333, 0.5, 0.1745], ["Ga", 0.0, 0.8333, 0.1745], ["Ga", 1.0, 0.3333, 0.1745], ["N", 0.0, 0.5, 0.1888], ["N", 0.1667, 0.8333, 0.1888], ["N", 0.0, 0.0, 0.1888], ["N", 0.1667, 0.3333, 0.1888], ["N", 0.3333, 0.6667, 0.1888], ["N", 0.3333, 0.1667, 0.1888], ["N", 0.5, 0.5, 0.1888], ["N", 0.6667, 0.8333, 0.1888], ["N", 0.5, 0.0, 0.1888], ["N", 0.6667, 0.3333, 0.1888], ["N", 0.8333, 0.6667, 0.1888], ["N", 0.8333, 0.1667, 0.1888], ["Ga", 0.0, 0.5, 0.2326], ["Ga", 0.1667, 0.8333, 0.2326], ["Ga", 0.0, 0.0, 0.2326], ["Ga", 0.1667, 0.3333, 0.2326], ["Ga", 0.3333, 0.6667, 0.2326], ["Ga", 0.3333, 0.1667, 0.2326], ["Ga", 0.5, 0.5, 0.2326], ["Ga", 0.6667, 0.8333, 0.2326], ["Ga", 0.5, 0.0, 0.2326], ["Ga", 0.6667, 0.3333, 0.2326], ["Ga", 0.8333, 0.6667, 0.2326], ["Ga", 0.8333, 0.1667, 0.2326], ["N", 0.1667, 0.6667, 0.247], ["N", 0.3333, 1.0, 0.247], ["N", 0.1667, 0.1667, 0.247], ["N", 0.3333, 0.5, 0.247], ["N", 0.5, 0.8333, 0.247], ["N", 0.5, 0.3333, 0.247], ["N", 0.6667, 0.6667, 0.247], ["N", 0.8333, 1.0, 0.247], ["N", 0.6667, 0.1667, 0.247], ["N", 0.8333, 0.5, 0.247], ["N", 0.0, 0.8333, 0.247], ["N", 1.0, 0.3333, 0.247], ["H", 0.3333, 1.0, 0.2698], ["H", 0.1667, 0.1667, 0.2698], ["H", 0.3333, 0.5, 0.2698], ["H", 0.5, 0.8333, 0.2698], ["H", 0.6667, 0.6667, 0.2698], ["H", 0.6667, 0.1667, 0.2698], ["H", 0.8333, 0.5, 0.2698], ["H", 0.0, 0.8333, 0.2698], ["H", 1.0, 0.3333, 0.2698], ["O", 0.8657, 0.8031, 0.7949], ["Tm", 0.4585, 0.7584, 0.8677], ["O", 0.2724, 0.3296, 0.8945], ["O", 0.0154, 0.947, 0.849], ["Tm", 0.3365, 0.4736, 0.9346], ["O", 0.9944, 0.4991, 0.9591], ["O", 0.6691, 0.8594, 0.9602], ["Ta", 0.7926, 0.2646, 0.8765], ["O", 0.6636, 0.8426, 0.67], ["O", 0.5212, 0.0104, 0.6688], ["O", 0.3555, 0.423, 0.7908], ["O", 0.1768, 0.2068, 0.7388], ["Ta", 0.3397, 0.8755, 0.8155], ["O", 0.1711, 0.8333, 0.9606], ["Tm", 0.367, 0.8998, 0.7462], ["O", 0.509, 0.7847, 0.8083], ["O", 0.6273, 0.6962, 0.7715], ["Tm", 0.2294, 0.1293, 0.8669], ["O", 0.4077, 0.2733, 0.8403], ["O", 0.6631, 0.3587, 0.6662], ["O", 0.6444, 0.8882, 0.8979], ["O", 0.8374, 0.1966, 0.9625], ["Tm", 0.8634, 0.9867, 0.8741], ["Tm", 0.6808, 0.023, 0.9333], ["O", 0.7806, 0.0294, 0.7918], ["O", 0.264, 0.0111, 0.7292], ["O", 0.1368, 0.3364, 0.9602], ["Ta", 0.6507, 0.4821, 0.6932], ["O", 0.208, 0.8787, 0.6674], ["O", 0.4832, 0.0036, 0.7851], ["O", 0.9709, 0.964, 0.6687], ["Ta", 0.0956, 0.5792, 0.7605], ["O", 0.2007, 0.8993, 0.784], ["O", 0.6394, 0.1659, 0.9053], ["O", 0.0788, 0.2031, 0.8559], ["Tm", 0.4871, 0.6786, 0.6961], ["O", 0.1002, 0.0603, 0.7931], ["O", 0.4146, 0.2161, 0.7757], ["O", 0.3082, 0.514, 0.8511], ["O", 0.3238, 0.6648, 0.668], ["Ta", 0.1534, 0.3857, 0.8702], ["O", 0.7941, 0.1958, 0.7257], ["O", 0.6568, 0.4487, 0.7829], ["O", 0.5219, 0.5288, 0.9577], ["O", 0.8417, 0.6722, 0.9585], ["O", 0.0388, 0.4234, 0.7342], ["Ta", 0.4907, 0.3945, 0.8071], ["Ta", 0.8383, 0.8421, 0.6962], ["O", 0.1432, 0.4667, 0.9108], ["Tm", 0.2988, 0.3382, 0.7016], ["O", 0.1378, 0.3288, 0.6718], ["Ta", 0.516, 0.2061, 0.9353], ["Tm", 0.6278, 0.285, 0.7498], ["O", 0.5113, 0.8544, 0.7216], ["O", 0.3194, 0.2013, 0.667], ["O", 0.7034, 0.5373, 0.9044], ["Tm", 0.1501, 0.7897, 0.8727], ["Tm", 0.959, 0.3244, 0.6914], ["O", 0.5146, 0.0419, 0.9563], ["Tm", 0.8991, 0.474, 0.8172], ["Ta", 0.6609, 0.0287, 0.7017], ["O", 0.369, 0.186, 0.9595], ["Tm", 0.1986, 0.6887, 0.9357], ["O", 0.3558, 0.5291, 0.7278], ["Ta", 0.6999, 0.8373, 0.8032], ["Ta", 0.8366, 0.5413, 0.9292], ["O", 0.7993, 0.1452, 0.6689], ["Tm", 0.6555, 0.1097, 0.8157], ["Tm", 0.0436, 0.8974, 0.9342], ["O", 0.8044, 0.6632, 0.6693], ["O", 0.4824, 0.6069, 0.8996], ["O", 0.9985, 0.6957, 0.8319], ["O", 0.7653, 0.4774, 0.7245], ["O", 0.9833, 0.4985, 0.6677], ["O", 0.9524, 0.6037, 0.7739], ["O", 0.9823, 0.4036, 0.8584], ["O", 0.7795, 0.1168, 0.8545], ["O", 0.7731, 0.2797, 0.7847], ["Tm", 0.4999, 0.446, 0.876], ["O", 0.4956, 0.3338, 0.7152], ["O", 0.256, 0.7189, 0.8395], ["Tm", 0.3773, 0.073, 0.6881], ["O", 0.243, 0.956, 0.8377], ["O", 0.0058, 0.676, 0.9111], ["O", 0.6681, 0.6558, 0.714], ["O", 0.5361, 0.0934, 0.7221], ["Tm", 0.1563, 0.6837, 0.6829], ["Tm", 0.6693, 0.7247, 0.9263], ["O", 0.8682, 0.3956, 0.9125], ["O", 0.9357, 0.8198, 0.7268], ["O", 0.8687, 0.8553, 0.9075], ["O", 0.4927, 0.5014, 0.6704], ["O", 0.0162, 0.0309, 0.9607], ["O", 0.7153, 0.3155, 0.8448], ["O", 0.789, 0.9647, 0.7168], ["O", 0.4858, 0.9648, 0.8438], ["O", 0.5835, 0.5418, 0.8335], ["O", 0.2799, 0.7106, 0.778], ["Ta", 0.9857, 0.3301, 0.9379], ["O", 0.1746, 0.7136, 0.7279], ["Tm", 0.4102, 0.6126, 0.7722], ["Tm", 0.7879, 0.6512, 0.7561], ["Tm", 0.9217, 0.2349, 0.7662], ["O", 0.4621, 0.2571, 0.9011], ["O", 0.9081, 0.1888, 0.9067], ["O", 0.7192, 0.8345, 0.8439], ["O", 0.0506, 0.438, 0.7917], ["Ta", 0.044, 0.8752, 0.8139], ["O", 0.1862, 0.9724, 0.8983], ["Ta", 0.2308, 0.1027, 0.762], ["O", 0.6729, 0.3595, 0.9557], ["O", 0.3321, 0.6427, 0.9593], ["O", 0.3091, 0.7719, 0.8967]]}, "structure_after_r2scan": {"lattice_angstrom": [[9.567, 5.524, 0.0], [-9.567, 5.524, 0.0], [0.0, 0.0, 44.656]], "sites_fractional": [["Ga", 0.9923, 0.4974, 0.626], ["Ga", 0.1727, 0.8472, 0.6268], ["Ga", 0.9957, 0.9961, 0.6285], ["Ga", 0.1604, 0.33, 0.6303], ["Ga", 0.3316, 0.6651, 0.6274], ["Ga", 0.3285, 0.1738, 0.627], ["Ga", 0.4964, 0.4981, 0.6284], ["Ga", 0.6647, 0.833, 0.629], ["Ga", 0.5028, 0.999, 0.6275], ["Ga", 0.6636, 0.333, 0.6253], ["Ga", 0.8305, 0.6656, 0.6281], ["Ga", 0.8251, 0.1589, 0.6271], ["N", 0.1642, 0.6697, 0.6146], ["N", 0.3405, 0.0103, 0.6133], ["N", 0.1579, 0.1648, 0.6137], ["N", 0.328, 0.4955, 0.6145], ["N", 0.4984, 0.8314, 0.6135], ["N", 0.4974, 0.3358, 0.6126], ["N", 0.6628, 0.6662, 0.6142], ["N", 0.83, 0.9963, 0.6135], ["N", 0.665, 0.1668, 0.6127], ["N", 0.8297, 0.501, 0.6124], ["N", 0.9989, 0.8317, 0.6136], ["N", 0.9945, 0.3296, 0.6144], ["Ga", 0.1666, 0.6674, 0.5704], ["Ga", 0.3351, 0.002, 0.5699], ["Ga", 0.1649, 0.1665, 0.5703], ["Ga", 0.3325, 0.4987, 0.5706], ["Ga", 0.5004, 0.8332, 0.5701], ["Ga", 0.4994, 0.3339, 0.5696], ["Ga", 0.6659, 0.6667, 0.5705], ["Ga", 0.833, 0.9991, 0.5701], ["Ga", 0.6665, 0.1665, 0.5696], ["Ga", 0.833, 0.5008, 0.5694], ["Ga", 0.9996, 0.833, 0.5702], ["Ga", 0.9997, 0.3323, 0.5704], ["N", 0.0, 0.5, 0.5558], ["N", 0.1667, 0.8333, 0.5558], ["N", 0.0, 0.0, 0.5558], ["N", 0.1667, 0.3333, 0.5558], ["N", 0.3333, 0.6667, 0.5558], ["N", 0.3333, 0.1667, 0.5558], ["N", 0.5, 0.5, 0.5558], ["N", 0.6667, 0.8333, 0.5558], ["N", 0.5, 0.0, 0.5558], ["N", 0.6667, 0.3333, 0.5558], ["N", 0.8333, 0.6667, 0.5558], ["N", 0.8333, 0.1667, 0.5558], ["Ga", 0.0, 0.5, 0.512], ["Ga", 0.1667, 0.8333, 0.512], ["Ga", 0.0, 0.0, 0.512], ["Ga", 0.1667, 0.3333, 0.512], ["Ga", 0.3333, 0.6667, 0.512], ["Ga", 0.3333, 0.1667, 0.512], ["Ga", 0.5, 0.5, 0.512], ["Ga", 0.6667, 0.8333, 0.512], ["Ga", 0.5, 0.0, 0.512], ["Ga", 0.6667, 0.3333, 0.512], ["Ga", 0.8333, 0.6667, 0.512], ["Ga", 0.8333, 0.1667, 0.512], ["N", 0.1667, 0.6667, 0.4976], ["N", 0.3333, 1.0, 0.4976], ["N", 0.1667, 0.1667, 0.4976], ["N", 0.3333, 0.5, 0.4976], ["N", 0.5, 0.8333, 0.4976], ["N", 0.5, 0.3333, 0.4976], ["N", 0.6667, 0.6667, 0.4976], ["N", 0.8333, 1.0, 0.4976], ["N", 0.6667, 0.1667, 0.4976], ["N", 0.8333, 0.5, 0.4976], ["N", 0.0, 0.8333, 0.4976], ["N", 1.0, 0.3333, 0.4976], ["Ga", 0.1667, 0.6667, 0.4538], ["Ga", 0.3333, 1.0, 0.4538], ["Ga", 0.1667, 0.1667, 0.4538], ["Ga", 0.3333, 0.5, 0.4538], ["Ga", 0.5, 0.8333, 0.4538], ["Ga", 0.5, 0.3333, 0.4538], ["Ga", 0.6667, 0.6667, 0.4538], ["Ga", 0.8333, 1.0, 0.4538], ["Ga", 0.6667, 0.1667, 0.4538], ["Ga", 0.8333, 0.5, 0.4538], ["Ga", 0.0, 0.8333, 0.4538], ["Ga", 1.0, 0.3333, 0.4538], ["N", 0.0, 0.5, 0.4395], ["N", 0.1667, 0.8333, 0.4395], ["N", 0.0, 0.0, 0.4395], ["N", 0.1667, 0.3333, 0.4395], ["N", 0.3333, 0.6667, 0.4395], ["N", 0.3333, 0.1667, 0.4395], ["N", 0.5, 0.5, 0.4395], ["N", 0.6667, 0.8333, 0.4395], ["N", 0.5, 0.0, 0.4395], ["N", 0.6667, 0.3333, 0.4395], ["N", 0.8333, 0.6667, 0.4395], ["N", 0.8333, 0.1667, 0.4395], ["Ga", 0.0, 0.5, 0.3957], ["Ga", 0.1667, 0.8333, 0.3957], ["Ga", 0.0, 0.0, 0.3957], ["Ga", 0.1667, 0.3333, 0.3957], ["Ga", 0.3333, 0.6667, 0.3957], ["Ga", 0.3333, 0.1667, 0.3957], ["Ga", 0.5, 0.5, 0.3957], ["Ga", 0.6667, 0.8333, 0.3957], ["Ga", 0.5, 0.0, 0.3957], ["Ga", 0.6667, 0.3333, 0.3957], ["Ga", 0.8333, 0.6667, 0.3957], ["Ga", 0.8333, 0.1667, 0.3957], ["N", 0.1667, 0.6667, 0.3813], ["N", 0.3333, 1.0, 0.3813], ["N", 0.1667, 0.1667, 0.3813], ["N", 0.3333, 0.5, 0.3813], ["N", 0.5, 0.8333, 0.3813], ["N", 0.5, 0.3333, 0.3813], ["N", 0.6667, 0.6667, 0.3813], ["N", 0.8333, 1.0, 0.3813], ["N", 0.6667, 0.1667, 0.3813], ["N", 0.8333, 0.5, 0.3813], ["N", 0.0, 0.8333, 0.3813], ["N", 1.0, 0.3333, 0.3813], ["H", 0.3333, 1.0, 0.3585], ["H", 0.1667, 0.1667, 0.3585], ["H", 0.3333, 0.5, 0.3585], ["H", 0.5, 0.8333, 0.3585], ["H", 0.6667, 0.6667, 0.3585], ["H", 0.6667, 0.1667, 0.3585], ["H", 0.8333, 0.5, 0.3585], ["H", 0.0, 0.8333, 0.3585], ["H", 1.0, 0.3333, 0.3585], ["Ga", 0.0032, 0.4997, 0.0016], ["Ga", 0.1701, 0.832, 0.0012], ["Ga", 0.0041, 0.0035, 0.9996], ["Ga", 0.1663, 0.3306, 0.0026], ["Ga", 0.3385, 0.6615, 0.0001], ["Ga", 0.3368, 0.1671, 0.0004], ["Ga", 0.5082, 0.503, 0.9991], ["Ga", 0.6706, 0.8353, 0.0004], ["Ga", 0.4995, 0.0001, 0.9988], ["Ga", 0.6694, 0.3354, 0.9998], ["Ga", 0.8376, 0.6692, 0.0006], ["Ga", 0.8344, 0.1663, 0.0037], ["N", 0.1709, 0.6637, 0.0147], ["N", 0.3362, 0.0004, 0.0145], ["N", 0.1726, 0.1682, 0.0151], ["N", 0.3377, 0.4959, 0.0149], ["N", 0.501, 0.8346, 0.0137], ["N", 0.5051, 0.3354, 0.0143], ["N", 0.6719, 0.6693, 0.0146], ["N", 0.8365, 0.0011, 0.0155], ["N", 0.6655, 0.1675, 0.0142], ["N", 0.8356, 0.5001, 0.014], ["N", 0.003, 0.8335, 0.0147], ["N", 0.0015, 0.3341, 0.016], ["Ga", 0.1676, 0.6664, 0.0582], ["Ga", 0.334, 0.0003, 0.0581], ["Ga", 0.1675, 0.1664, 0.0584], ["Ga", 0.3344, 0.4996, 0.0582], ["Ga", 0.5, 0.8339, 0.0576], ["Ga", 0.5005, 0.334, 0.0578], ["Ga", 0.6672, 0.6669, 0.058], ["Ga", 0.8339, 0.9994, 0.0585], ["Ga", 0.6654, 0.1667, 0.0581], ["Ga", 0.8332, 0.5, 0.0581], ["Ga", 0.0002, 0.8335, 0.058], ["Ga", 0.0005, 0.3339, 0.0592], ["N", 0.0, 0.5, 0.0725], ["N", 0.1667, 0.8333, 0.0725], ["N", 0.0, 0.0, 0.0725], ["N", 0.1667, 0.3333, 0.0725], ["N", 0.3333, 0.6667, 0.0725], ["N", 0.3333, 0.1667, 0.0725], ["N", 0.5, 0.5, 0.0725], ["N", 0.6667, 0.8333, 0.0725], ["N", 0.5, 0.0, 0.0725], ["N", 0.6667, 0.3333, 0.0725], ["N", 0.8333, 0.6667, 0.0725], ["N", 0.8333, 0.1667, 0.0725], ["Ga", 0.0, 0.5, 0.1163], ["Ga", 0.1667, 0.8333, 0.1163], ["Ga", 0.0, 0.0, 0.1163], ["Ga", 0.1667, 0.3333, 0.1163], ["Ga", 0.3333, 0.6667, 0.1163], ["Ga", 0.3333, 0.1667, 0.1163], ["Ga", 0.5, 0.5, 0.1163], ["Ga", 0.6667, 0.8333, 0.1163], ["Ga", 0.5, 0.0, 0.1163], ["Ga", 0.6667, 0.3333, 0.1163], ["Ga", 0.8333, 0.6667, 0.1163], ["Ga", 0.8333, 0.1667, 0.1163], ["N", 0.1667, 0.6667, 0.1307], ["N", 0.3333, 1.0, 0.1307], ["N", 0.1667, 0.1667, 0.1307], ["N", 0.3333, 0.5, 0.1307], ["N", 0.5, 0.8333, 0.1307], ["N", 0.5, 0.3333, 0.1307], ["N", 0.6667, 0.6667, 0.1307], ["N", 0.8333, 1.0, 0.1307], ["N", 0.6667, 0.1667, 0.1307], ["N", 0.8333, 0.5, 0.1307], ["N", 0.0, 0.8333, 0.1307], ["N", 1.0, 0.3333, 0.1307], ["Ga", 0.1667, 0.6667, 0.1745], ["Ga", 0.3333, 1.0, 0.1745], ["Ga", 0.1667, 0.1667, 0.1745], ["Ga", 0.3333, 0.5, 0.1745], ["Ga", 0.5, 0.8333, 0.1745], ["Ga", 0.5, 0.3333, 0.1745], ["Ga", 0.6667, 0.6667, 0.1745], ["Ga", 0.8333, 1.0, 0.1745], ["Ga", 0.6667, 0.1667, 0.1745], ["Ga", 0.8333, 0.5, 0.1745], ["Ga", 0.0, 0.8333, 0.1745], ["Ga", 1.0, 0.3333, 0.1745], ["N", 0.0, 0.5, 0.1888], ["N", 0.1667, 0.8333, 0.1888], ["N", 0.0, 0.0, 0.1888], ["N", 0.1667, 0.3333, 0.1888], ["N", 0.3333, 0.6667, 0.1888], ["N", 0.3333, 0.1667, 0.1888], ["N", 0.5, 0.5, 0.1888], ["N", 0.6667, 0.8333, 0.1888], ["N", 0.5, 0.0, 0.1888], ["N", 0.6667, 0.3333, 0.1888], ["N", 0.8333, 0.6667, 0.1888], ["N", 0.8333, 0.1667, 0.1888], ["Ga", 0.0, 0.5, 0.2326], ["Ga", 0.1667, 0.8333, 0.2326], ["Ga", 0.0, 0.0, 0.2326], ["Ga", 0.1667, 0.3333, 0.2326], ["Ga", 0.3333, 0.6667, 0.2326], ["Ga", 0.3333, 0.1667, 0.2326], ["Ga", 0.5, 0.5, 0.2326], ["Ga", 0.6667, 0.8333, 0.2326], ["Ga", 0.5, 0.0, 0.2326], ["Ga", 0.6667, 0.3333, 0.2326], ["Ga", 0.8333, 0.6667, 0.2326], ["Ga", 0.8333, 0.1667, 0.2326], ["N", 0.1667, 0.6667, 0.247], ["N", 0.3333, 1.0, 0.247], ["N", 0.1667, 0.1667, 0.247], ["N", 0.3333, 0.5, 0.247], ["N", 0.5, 0.8333, 0.247], ["N", 0.5, 0.3333, 0.247], ["N", 0.6667, 0.6667, 0.247], ["N", 0.8333, 1.0, 0.247], ["N", 0.6667, 0.1667, 0.247], ["N", 0.8333, 0.5, 0.247], ["N", 0.0, 0.8333, 0.247], ["N", 1.0, 0.3333, 0.247], ["H", 0.3333, 1.0, 0.2698], ["H", 0.1667, 0.1667, 0.2698], ["H", 0.3333, 0.5, 0.2698], ["H", 0.5, 0.8333, 0.2698], ["H", 0.6667, 0.6667, 0.2698], ["H", 0.6667, 0.1667, 0.2698], ["H", 0.8333, 0.5, 0.2698], ["H", 0.0, 0.8333, 0.2698], ["H", 1.0, 0.3333, 0.2698], ["O", 0.8806, 0.786, 0.7935], ["Tm", 0.4629, 0.7376, 0.8679], ["O", 0.2764, 0.31, 0.8952], ["O", 0.0289, 0.9237, 0.8493], ["Tm", 0.3381, 0.4542, 0.9348], ["O", 0.9937, 0.4852, 0.9589], ["O", 0.6742, 0.846, 0.9601], ["Ta", 0.7982, 0.2455, 0.8757], ["O", 0.6633, 0.8359, 0.6708], ["O", 0.5239, 0.0035, 0.6688], ["O", 0.3721, 0.39, 0.7907], ["O", 0.1866, 0.1948, 0.7405], ["Ta", 0.3488, 0.8521, 0.8154], ["O", 0.1744, 0.8163, 0.961], ["Tm", 0.3736, 0.883, 0.7463], ["O", 0.5197, 0.7576, 0.81], ["O", 0.6336, 0.663, 0.773], ["Tm", 0.2411, 0.1075, 0.8674], ["O", 0.4211, 0.2505, 0.8404], ["O", 0.6579, 0.346, 0.6659], ["O", 0.6498, 0.867, 0.8978], ["O", 0.8387, 0.1828, 0.9624], ["Tm", 0.8746, 0.9676, 0.8735], ["Tm", 0.6858, 0.0078, 0.9322], ["O", 0.79, 0.0016, 0.7916], ["O", 0.27, 0.9968, 0.7298], ["O", 0.1373, 0.3249, 0.961], ["Ta", 0.6477, 0.4695, 0.6935], ["O", 0.215, 0.88, 0.6672], ["O", 0.4943, 0.9736, 0.7853], ["O", 0.9692, 0.9538, 0.6684], ["Ta", 0.111, 0.5544, 0.7597], ["O", 0.2149, 0.8828, 0.784], ["O", 0.6435, 0.1513, 0.905], ["O", 0.0833, 0.1772, 0.8572], ["Tm", 0.485, 0.666, 0.6967], ["O", 0.1166, 0.0451, 0.7938], ["O", 0.4371, 0.1953, 0.7756], ["O", 0.3139, 0.4862, 0.8508], ["O", 0.3233, 0.6606, 0.6685], ["Ta", 0.1578, 0.3622, 0.8703], ["O", 0.796, 0.1865, 0.7256], ["O", 0.6864, 0.4287, 0.7852], ["O", 0.5247, 0.5167, 0.9585], ["O", 0.8451, 0.6579, 0.9583], ["O", 0.0513, 0.3972, 0.7334], ["Ta", 0.5116, 0.3698, 0.8077], ["Ta", 0.8408, 0.8311, 0.6964], ["O", 0.1467, 0.4479, 0.9105], ["Tm", 0.2964, 0.3261, 0.7025], ["O", 0.1397, 0.3234, 0.6717], ["Ta", 0.5192, 0.189, 0.935], ["Tm", 0.6507, 0.2682, 0.7496], ["O", 0.5229, 0.8452, 0.7217], ["O", 0.3176, 0.1939, 0.6673], ["O", 0.7054, 0.5185, 0.9046], ["Tm", 0.1524, 0.7665, 0.8716], ["Tm", 0.9587, 0.318, 0.6906], ["O", 0.5178, 0.0272, 0.9564], ["Tm", 0.9017, 0.4499, 0.8144], ["Ta", 0.664, 0.0166, 0.7013], ["O", 0.3775, 0.178, 0.9599], ["Tm", 0.2009, 0.6715, 0.9352], ["O", 0.3601, 0.5175, 0.7295], ["Ta", 0.7111, 0.8106, 0.8035], ["Ta", 0.84, 0.5244, 0.9293], ["O", 0.8022, 0.1369, 0.6684], ["Tm", 0.6664, 0.0816, 0.8153], ["Tm", 0.0494, 0.8802, 0.934], ["O", 0.8038, 0.6537, 0.6691], ["O", 0.4844, 0.5866, 0.9], ["O", 0.0084, 0.6742, 0.8299], ["O", 0.7682, 0.4621, 0.7234], ["O", 0.9843, 0.4943, 0.6674], ["O", 0.966, 0.5798, 0.7713], ["O", 0.9879, 0.3801, 0.858], ["O", 0.7839, 0.0934, 0.8552], ["O", 0.7868, 0.252, 0.7842], ["Tm", 0.5033, 0.4274, 0.8759], ["O", 0.4947, 0.32, 0.7149], ["O", 0.2649, 0.6957, 0.8395], ["Tm", 0.3871, 0.0737, 0.6888], ["O", 0.2532, 0.9346, 0.8377], ["O", 0.0088, 0.6588, 0.9109], ["O", 0.6707, 0.6448, 0.7144], ["O", 0.5395, 0.0786, 0.7222], ["Tm", 0.1542, 0.6826, 0.683], ["Tm", 0.6738, 0.7078, 0.9262], ["O", 0.8713, 0.3789, 0.9118], ["O", 0.9411, 0.8047, 0.7258], ["O", 0.8751, 0.8378, 0.9076], ["O", 0.491, 0.4923, 0.6708], ["O", 0.0237, 0.0171, 0.9604], ["O", 0.7214, 0.2924, 0.8434], ["O", 0.8007, 0.9611, 0.717], ["O", 0.494, 0.9413, 0.8439], ["O", 0.595, 0.5194, 0.8338], ["O", 0.29, 0.689, 0.7785], ["Ta", 0.9865, 0.3152, 0.9375], ["O", 0.1893, 0.6938, 0.7277], ["Tm", 0.4168, 0.5837, 0.7754], ["Tm", 0.8005, 0.6333, 0.7556], ["Tm", 0.934, 0.2076, 0.7645], ["O", 0.4604, 0.2356, 0.9009], ["O", 0.9096, 0.1709, 0.9071], ["O", 0.736, 0.8112, 0.8439], ["O", 0.0613, 0.4132, 0.7909], ["Ta", 0.0575, 0.8574, 0.8134], ["O", 0.1955, 0.9501, 0.8986], ["Ta", 0.2483, 0.0933, 0.7628], ["O", 0.6757, 0.3449, 0.9555], ["O", 0.3318, 0.626, 0.9599], ["O", 0.3126, 0.7504, 0.8963]]}, "definitions": "The barrier for holes is the channel's valence edge less the insulator's, and that for electrons is the insulator's conduction edge less the channel's. By our own rule, the glass's valence edge passes over one filled level for every 20 anions, which in oxides usually puts it 0.2 to 0.7 eV under the highest, and with nitrogen can put it further. Its conduction edge passes over up to as many empty levels that are spread over fewer than ten atoms.", "run_times": ["r²SCAN and HSE06 on the channel's crystal in our DFT code (4 atoms): 11 s on 16 vCPUs (Intel Xeon).", "melt, quench and vibrations of the glass with PET-MAD, 6 runs (99 atoms): 1,842 to 2,835 s each on 4 vCPUs (AMD EPYC).", "r²SCAN relaxation of the glass in our DFT code, 6 runs (99 atoms): 150 to 745 s each on 16 vCPUs (AMD EPYC, Intel Xeon).", "levels of the glass in our DFT code, once with HSE06 and twice with dielectric-dependent PBE0, 6 runs (99 atoms): 195 to 895 s each on 16 vCPUs (AMD EPYC, Intel Xeon).", "melt and quench of the insulator on the channel with PET-MAD, 10 runs (281 atoms): 916 to 1,679 s each on 16 vCPUs (AMD EPYC, Intel Xeon).", "r²SCAN relaxation of the stack in our DFT code, 10 runs (371 atoms): 413 to 1,656 s each on 16 vCPUs (Intel Xeon)."]}